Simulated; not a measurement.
{"formula": "Ca2SiB2O7", "space_group": "P-42_1m", "property": "point defect", "of": {"defect": "O vacancy", "site": ["O", "8f", 0.0788, 0.1763, 0.813]}, "method": {"name": "r²SCAN supercell at one k-point, searched from several starting structures in PBEsol, corrected for its size, and set against HSE06's band edges", "program": "VASP 6.6.1, with our DFT code for the band edges and the permittivity, and pydefect 0.10.1 for the correction", "known_error": "Seven anion vacancies' levels were 0.6 eV from measured ones on average; formation energies were 0.5 eV off for Schottky and Frenkel pairs, nearly all in halides, and a like calculation of neutral oxygen vacancies was 0.8 eV off."}, "notes": ["The remaining notes are on the crystal's structure and ground state.", "The gap in r²SCAN is typically 20 to 30% too narrow, by our tests."], "caution": "Some of these results are doubtful; see the notes after them.", "structure": {"cell": {"a": 7.103, "c": 4.806}, "sites": [["Ca", "4e", 0.1604, 0.6604, 0.4895], ["Si", "2a", 0, 0, 0], ["B", "4e", 0.3671, 0.8671, 0.0381], ["O", "2c", 0, 0.5, 0.8413], ["O", "4e", 0.3559, 0.8559, 0.7513], ["O", "8f", 0.0788, 0.1763, 0.813]], "relaxed_in": "r²SCAN", "starting_structure": "a measured one from the Crystallography Open Database"}, "values": {"host_band_gap_eV": 7.72, "stable_charges": [2, 0, -1, -2], "further_charges_may_be_stable": true, "transition_levels": [{"charges": "+2/0", "above_valence_band_eV": 3.58, "below_conduction_band_eV": 4.15}, {"charges": "0/-1", "above_valence_band_eV": 6.18, "below_conduction_band_eV": 1.54}, {"charges": "-1/-2", "above_valence_band_eV": 6.52, "below_conduction_band_eV": 1.2}], "formation_energy_with_fermi_level_at_valence_band_top_eV": {"+2": -5.5, "+1": -1.4, "0": 1.66, "-1": 7.84, "-2": 14.36}, "formation_energy_with_fermi_level_in_mid_gap_eV": 1.66, "growth_for_these_energies": {"favours_the_defect": "most", "chemical_potentials_from_elements_at_0_K_eV": {"O": -4.41}, "in_equilibrium_with": ["solid CaSiO₃ from the Materials Project", "solid B₆O from the Materials Project", "solid Ca₂B₂O₅ from the Materials Project"]}, "opposite_growth": {"chemical_potentials_from_elements_at_0_K_eV": {"O": -1.1}, "in_equilibrium_with": ["O₂ gas at 1000 K and 1 bar"], "adds_to_formation_energy_eV": 3.31}, "unpaired_electrons": {"+2": 0, "0": 0, "-1": 1, "-2": 0}, "capture_of_a_carrier": {"charge_before": -1, "captures": "hole", "zero_phonon_line_eV": 6.18, "relaxation_energy_eV": 1.67, "mean_phonon_energy_meV": 84, "huang_rhys_factor": 19.9, "classical_barrier_to_nonradiative_capture_eV": 3.06, "emission_peak_if_radiative_eV": 4.52, "emission_width_at_300_K_eV": 0.92}}, "ground_state": {"method": "r²SCAN", "program": "our DFT code", "energy_above_hull_meV_per_atom": 0, "magnetic_order": "none"}, "notes_on_the_results": {"notes": ["Charges from +2 to −4 were calculated, in a supercell of 96 atoms whose images lie 10.0 Å apart. There, at one mean-value k-point, away from Γ, VASP relaxed 21 defect structures with PBEsol, and then, with r²SCAN, the best at each charge that the defect held. A relaxation stops, often at its first step in the second functional, once it is predicted to gain under 4 meV more in the first or 8 meV in the second, and that gain is counted. One that runs out of steps may have up to 50 meV left. The size correction (after Kumagai and Oba) uses a static permittivity of 7.6 to 9.4 by axis. Of three sites it is on the one that is lowest at a charge of +2, by 0.02 and 0.48 eV in PBEsol. Its other charges were started only there, and on another site its levels may differ.", "Aligned by the mean electrostatic potential, HSE06's valence-band top lies 0.83 eV below r²SCAN's, and its conduction-band bottom 0.28 eV above r²SCAN's, whose gap is 6.62 eV with the supercell's settings. Unless it is said below, a deep level stays put while those edges move, so its depth changes by that edge's shift.", "The level (+2/0) takes more than one electron at once (negative U), and there the charge +1 lies 0.51 eV higher.", "At a charge of +2, its nearest B (at first 1.58 Å away) moves about 0.45 Å outwards, and its nearest Si (at first 1.64 Å away) moves about 0.8 Å outwards. At a charge of 0, its nearest B (at first 1.58 Å away) moves about 0.3 Å outwards, and its nearest Si (at first 1.64 Å away) moves about 0.2 Å inwards. At a charge of −1, with one unpaired electron and 42% of the atoms' spin on one B, its nearest B (at first 1.58 Å away) moves about 0.05 Å outwards, and its nearest Si (at first 1.64 Å away) moves about 0.4 Å inwards. At a charge of −2, its nearest B (at first 1.58 Å away) moves about 0.05 Å inwards, and its nearest Si (at first 1.64 Å away) moves about 0.6 Å inwards. At a charge of −3, with one unpaired electron and 40% of the atoms' spin on one B, its nearest B (at first 1.58 Å away) moves by under 0.05 Å on average, and its nearest Si (at first 1.64 Å away) moves about 0.55 Å inwards.", "At a charge of −1 the defect can capture a hole from the valence-band top, which frees 6.18 eV. The atoms then move, by 2.0 amu^½ Å in mass-weighted distance, and give 1.67 eV to phonons, so the emission peaks at 4.52 eV. Of that relaxation, 0.44 eV is the correction for the cell's size, mostly for the ions' polarisation beyond it. The motion and its forces are only those within the cell. By the forces that set off that motion, the phonons' mean energy is 84 meV, and so the Huang–Rhys factor is 20. That makes the band 0.88 eV wide at half its height in the cold, and 0.92 eV at 300 K. The two states' parabolas cross 3.1 eV up, which is the classical barrier to capture without light. Any error in HSE06's gap passes into these energies. Stiff modes rule the phonons' mean energy, so the Huang–Rhys factor is a lower bound. The hole is taken from its band's edge, though by this method it first traps itself in this crystal, by 1.10 eV, which would lower the zero-phonon line by as much. In our tests in GaN, this method's emission peaks were 0.15 to 0.9 eV too low.", "At a charge of −3 the defect has more electrons than its kind usually holds. The extra electrons may be trapped on the host's atoms beside it, and no run shows whether they would be lower if trapped far away.", "A charge more negative than −2 would be unusual for this defect, and isn't counted. Whether a charge more negative than −2 is stable isn't known, since that turns on an energy that this method can't give.", "These numbers aren't settled, and are only for information. With the Fermi level at the valence-band top, the formation energy came out at 21.66 eV at a charge of −3 and 29.63 eV at −4. Counted from the valence-band top, the runs put the level (−2/−3) at 7.30 eV.", "O₂ is taken as no richer than at 1000 K and 1 bar, and all else is at 0 K. With the Fermi level less than 2.75 eV above the valence-band top, or less than 0.54 eV below the conduction-band bottom, its energy is below zero, so it would form until it had pushed the Fermi level back.", "HSE06 often makes so wide a gap too narrow, by a few tenths of an eV or, in the widest, by over 2 eV, so levels may lie further from one edge or both than is given, and one just inside the true gap may be missed. The edges' error also passes into the formation energies of charged states, and of those with a shallow or localised carrier."]}, "run_times": {"this_property": ["Our DFT code, r²SCAN single point (24 atoms, 48 k-points): 16 s on 4 vCPUs (Intel Xeon).", "Our DFT code, HSE06 single point with band energies (24 atoms, 36 k-points, bands at 1 k-point): 24 s on 16 vCPUs (AMD EPYC).", "Our DFT code, r²SCAN single point with band energies (24 atoms, 108 k-points, bands at 4 k-points): 21 s on 4 vCPUs (Intel Xeon).", "Our DFT code, r²SCAN DFPT Γ-point phonons, permittivity and Born charges with their ground state (24 atoms, 48 k-points, further k-points of its own for the field's response): 52 s on 16 vCPUs (AMD EPYC).", "pydefect, finite-size charge corrections, 25 runs: 2 to 3 s each on 4 vCPUs, summing to 58 s.", "Its runs, timed or not, include those on the perfect crystal, and any on an element, but not those behind its hull of competing phases."]}}